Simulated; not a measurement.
{"formula": "Co2V2O7", "space_group": "P2_1/c", "property": "refractive index and optical absorption", "method": {"name": "r²SCAN+U by independent particles, moved to HSE06's gap, without excitons, local fields, phonons or spin–orbit coupling", "program": "dft", "known_error": "We have no test on magnets, and in our tests on 54 other crystals with direct gaps over 1.2 eV, it missed the refractive index measured below the gap by 3% on average."}, "notes": ["In a magnet one shift for all transitions is crude, and those within an ion's own shell, which colour many such crystals, are missing.", "The onsets share the error of HSE06's gap. In our tests on 44 magnetic insulators of 3d metals, HSE06 missed the measured gap, mostly an edge of absorption, by 0.7 eV on average, and was usually too wide.", "Coordinates of k are in the reciprocal axes of the conventional cell.", "The remaining notes are on the crystal's structure and ground state.", "In our tests on oxides, the gap in r²SCAN with a U missed measured ones by 0.5 eV on average, and was about as often too wide as too narrow.", "r²SCAN+U can choose the wrong magnetic order, or give one to a crystal that really has none."], "values": {"refractive_index_at_long_wavelengths": 2.23, "electronic_permittivity": 4.98, "refractive_index_at_589_nm": 2.34, "refractive_index_at_589_nm_by_polarisation": {"at 38° from a": 2.27, "at 49° from c": 2.37, "along b": 2.39}, "birefringence_at_long_wavelengths": 0.101, "birefringence_at_589_nm": 0.122, "abbe_number": 14, "onset_of_direct_absorption_at_1_per_μm_eV": 3.48, "onset_above_band_gap_eV": 0.04, "onset_of_direct_absorption_at_10_per_μm_eV": 3.67, "direct_absorption_at_589_nm_per_μm": 0, "efficiency_of_an_ideal_solar_cell_0.5_μm_thick_by_direct_absorption_percent": 1.4}, "structure": {"cell": {"a": 6.61, "b": 8.365, "c": 9.477, "beta": 100.61}, "sites": [["Co", "4e", 0.1462, 0.1215, 0.4636], ["Co", "4e", 0.3058, 0.1118, 0.1798], ["V", "4e", 0.194, 0.0195, 0.8136], ["V", "4e", 0.3612, 0.7418, 0.031], ["O", "4e", 0.0281, 0.0798, 0.2471], ["O", "4e", 0.1484, 0.6224, 0.9943], ["O", "4e", 0.1727, 0.1305, 0.9596], ["O", "4e", 0.2521, 0.1418, 0.6834], ["O", "4e", 0.3235, 0.6258, 0.6515], ["O", "4e", 0.3922, 0.6305, 0.3769], ["O", "4e", 0.4291, 0.1287, 0.3972]], "relaxed_in": "r²SCAN+U (U = 2.3 eV on Co and 1 eV on V)", "starting_structure": "a measured one from the Crystallography Open Database"}, "ground_state": {"method": "r²SCAN+U", "program": "dft", "energy_above_hull_meV_per_atom": 0, "magnetic_order": "antiferromagnetic"}, "notes_on_the_results": {"notes": ["Every transition is moved up by 0.88 eV, which makes the least direct gap 3.45 eV, as in HSE06. That is also its band gap.", "The transition across r²SCAN+U's least direct gap, at the zone-boundary point k = (0, 0, 0.5), is weak: its Kane energy 2|p|²/m is 0.03 eV, as a mean over polarisations. The first transition at that point whose mean Kane energy is 1 eV or more lies 1.99 eV higher.", "The polarisations' onsets lie close together: their spread, from where one reaches 1 per μm to where all do, is 0.05 eV.", "Up to 10 eV, the mean ε₂, smoothed, has peaks of 4.1 at 4.4 eV, 6.0 at 6.1 eV and 5.2 at 8.5 eV."]}, "run_times": {"this_property": ["HSE06 single point with band energies (44 atoms, 16 k-points, bands at 4 k-points, spin-polarised): 2.6 min on 32 vCPUs (AMD EPYC).", "r²SCAN+U single point with independent-particle optics, 2 runs (44 atoms, 72 k-points, spin-polarised): 9.5 min (1 k-point for the optics, 145 empty bands) and 46 min (197 empty bands) on 16 vCPUs (AMD EPYC).", "Together these used 16 vCPU-hours."]}}